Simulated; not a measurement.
{"series": "on several surfaces: SiH₂I₂ binds at X–H and loses I as HI", "what_changes": "the surface", "about": "These values are gathered from the members' own records, and the series may have further members that aren't given here. A pair of members is compared in the methods that have both. The methods disagree on it if two put it in opposite orders, each by more than any stated margin, and it's otherwise too close to tell if one is within that margin. Signs are counted likewise. A percentage is null where the mean size is within the margin. Agreement between methods doesn't show that they're right.", "quantities": [{"quantity": "the barrier from the lowest earlier minimum on the surface to the saddle, in eV", "methods_and_checks": [{"for": ["Si(100)-(2×1), with one H on each dimer atom"], "about": "Plane-wave PAW DFT on slabs in the DFT code, with no zero-point terms. A learned potential proposed the structures, r²SCAN+rVV10 converged them, and any other method is a single point on those. This sort of step hasn't been checked against measurements. Where 17 of our saddles' energies from the gas were set against experiments, mostly for small molecules on silicon and metals, r²SCAN+rVV10 was off by 0.38 eV on average (70% of their mean size), and too low in 16. On the same structures the error was 0.30 eV (55%) in rev-vdW-DF2, 0.28 eV (51%) in RPBE. RPBE has no dispersion term, so can put a state that dispersion binds, as it does a large adsorbed molecule, far too high. The methods' agreement is therefore also counted without it. A value “on a cluster” is a hybrid's on the slab, corrected to the named method on a cluster that is cut from it, and so isn't independent of that hybrid's."}, {"for": ["amorphous SiO₂ with 4.1 OH per nm²", "α-cristobalite SiO₂(101) with 4.9 single silanols per nm²", "β-Si₃N₄(0001) with 6.0 NH₂ and 6.0 NH per nm²"], "about": "Plane-wave PAW DFT on slabs in the DFT code, with no zero-point terms. A learned potential proposed the structures, r²SCAN+rVV10 converged them, and any other method is a single point on those. This sort of step missed our check against measurements. Against 4 measured apparent activation energies, of silanes with silica's OH and of water with Al–CH₃, with zero-point terms added, r²SCAN+rVV10 was off by 0.27 eV on average (31% of their mean size), and too low in 2. On the same structures the error was 0.26 eV (30%) in HSE06-D3(BJ), 0.28 eV (33%) in rev-vdW-DF2, 0.48 eV (56%) in RPBE. Of 5 differences over 0.3 eV between those cases, r²SCAN+rVV10 had the right sign in 3, and was off by 0.45 eV (55%) on average. One reference was measured in supercritical CO₂, and one is our slope through two measured rates. No barrier of a metal precursor, or on a nitride, was checked. As a rough test of energies, one molecule's ligand exchanges in r²SCAN+rVV10 released this share of a whole cycle's measured heat, which includes the film's condensation: 72% for Al₂O₃. RPBE has no dispersion term, so can put a state that dispersion binds, as it does a large adsorbed molecule, far too high. The methods' agreement is therefore also counted without it. A value “on a cluster” is a hybrid's on the slab, corrected to the named method on a cluster that is cut from it, and so isn't independent of that hybrid's."}, {"for": ["hydroxylated α-Al₂O₃(0001), with 15.3 bridging OH per nm²"], "about": "Plane-wave PAW DFT on slabs in the DFT code, with no zero-point terms. A learned potential proposed the structures, r²SCAN+rVV10 converged them, and any other method is a single point on those. This sort of step missed our check against measurements. Against 4 measured apparent activation energies, of silanes with silica's OH and of water with Al–CH₃, with zero-point terms added, r²SCAN+rVV10 was off by 0.27 eV on average (31% of their mean size), and too low in 2. On the same structures the error was 0.26 eV (30%) in HSE06-D3(BJ), 0.28 eV (33%) in rev-vdW-DF2, 0.48 eV (56%) in RPBE. Of 5 differences over 0.3 eV between those cases, r²SCAN+rVV10 had the right sign in 3, and was off by 0.45 eV (55%) on average. One reference was measured in supercritical CO₂, and one is our slope through two measured rates. No barrier of a metal precursor, or on a nitride, was checked. As a rough test of energies, one molecule's ligand exchanges in r²SCAN+rVV10 released this share of a whole cycle's measured heat, which includes the film's condensation: 72% for Al₂O₃. RPBE has no dispersion term, so can put a state that dispersion binds, as it does a large adsorbed molecule, far too high. The methods' agreement is therefore also counted without it."}], "members": [{"member": "Si(100)-(2×1), with one H on each dimer atom", "r²SCAN+rVV10": 1.55, "CCSD(T) on a cluster": 1.74, "HSE06-D3(BJ)": 1.45, "rev-vdW-DF2": 1.46, "RPBE": 1.92, "ωB97M-V": 1.69}, {"member": "amorphous SiO₂ with 4.1 OH per nm²", "note": "It lies at whichever site of one amorphous patch its own search chose, so a difference from another member can be that of their sites.", "r²SCAN+rVV10": 0.87, "CCSD(T) on a cluster": 1.05, "HSE06-D3(BJ)": 1.05, "rev-vdW-DF2": 0.93, "RPBE": 0.78, "ωB97M-V": 0.98}, {"member": "hydroxylated α-Al₂O₃(0001), with 15.3 bridging OH per nm²", "note": "Only a part of the step has a saddle."}, {"member": "α-cristobalite SiO₂(101) with 4.9 single silanols per nm²", "r²SCAN+rVV10": 0.65, "CCSD(T) on a cluster": 0.81, "HSE06-D3(BJ)": 0.7, "rev-vdW-DF2": 0.67, "RPBE": 0.78, "ωB97M-V": 0.74}, {"member": "β-Si₃N₄(0001) with 6.0 NH₂ and 6.0 NH per nm²", "r²SCAN+rVV10": 0.19, "CCSD(T) on a cluster": 0.23, "HSE06-D3(BJ)": 0.23, "rev-vdW-DF2": 0.18, "RPBE": 0.1, "ωB97M-V": 0.24}], "agreement": {"margin": 0.03, "all methods but CCSD(T) on a cluster and RPBE": {"on_each_member's_sign": {"agree": 4, "disagree": 0}, "on_each_pair's_order": {"agree": 6, "disagree": 0}}, "all methods": {"on_each_member's_sign": {"agree": 4, "disagree": 0}, "on_each_pair's_order": {"agree": 5, "disagree": 0, "too_close_to_tell": 1}}, "HSE06-D3(BJ) against r²SCAN+rVV10": {"on_each_member's_sign": {"agree": 4, "disagree": 0}, "on_each_pair's_order": {"agree": 6, "disagree": 0}, "mean_difference": 0.0425, "mean_absolute_difference_as_percent_of_the_mean_size": 11.3, "mean_absolute_difference_in_changes_between_members_as_percent_of_their_mean_size": 19.8}, "rev-vdW-DF2 against r²SCAN+rVV10": {"on_each_member's_sign": {"agree": 4, "disagree": 0}, "on_each_pair's_order": {"agree": 6, "disagree": 0}, "mean_difference": -0.005, "mean_absolute_difference_as_percent_of_the_mean_size": 5.5, "mean_absolute_difference_in_changes_between_members_as_percent_of_their_mean_size": 11.2}, "ωB97M-V against r²SCAN+rVV10": {"on_each_member's_sign": {"agree": 4, "disagree": 0}, "on_each_pair's_order": {"agree": 6, "disagree": 0}, "mean_difference": 0.0975, "mean_absolute_difference_as_percent_of_the_mean_size": 12.0, "mean_absolute_difference_in_changes_between_members_as_percent_of_their_mean_size": 6.7}, "CCSD(T) on a cluster against r²SCAN+rVV10": {"on_each_member's_sign": {"agree": 4, "disagree": 0}, "on_each_pair's_order": {"agree": 6, "disagree": 0}, "mean_difference": 0.143, "mean_absolute_difference_as_percent_of_the_mean_size": 17.5, "mean_absolute_difference_in_changes_between_members_as_percent_of_their_mean_size": 10.9}, "RPBE against r²SCAN+rVV10": {"on_each_member's_sign": {"agree": 4, "disagree": 0}, "on_each_pair's_order": {"agree": 5, "disagree": 0, "too_close_to_tell": 1}, "mean_difference": 0.08, "mean_absolute_difference_as_percent_of_the_mean_size": 20.9, "mean_absolute_difference_in_changes_between_members_as_percent_of_their_mean_size": 37.2}}}, {"quantity": "the largest rise on the whole way from the reactants to the products, any desorption included, in eV", "methods_and_checks": [{"for": ["Si(100)-(2×1), with one H on each dimer atom"], "about": "Plane-wave PAW DFT on slabs in the DFT code, with no zero-point terms. A learned potential proposed the structures, r²SCAN+rVV10 converged them, and any other method is a single point on those. This sort of step hasn't been checked against measurements. Where 17 of our saddles' energies from the gas were set against experiments, mostly for small molecules on silicon and metals, r²SCAN+rVV10 was off by 0.38 eV on average (70% of their mean size), and too low in 16. On the same structures the error was 0.30 eV (55%) in rev-vdW-DF2, 0.28 eV (51%) in RPBE. RPBE has no dispersion term, so can put a state that dispersion binds, as it does a large adsorbed molecule, far too high. The methods' agreement is therefore also counted without it. A value “on a cluster” is a hybrid's on the slab, corrected to the named method on a cluster that is cut from it, and so isn't independent of that hybrid's."}, {"for": ["amorphous SiO₂ with 4.1 OH per nm²", "α-cristobalite SiO₂(101) with 4.9 single silanols per nm²", "β-Si₃N₄(0001) with 6.0 NH₂ and 6.0 NH per nm²"], "about": "Plane-wave PAW DFT on slabs in the DFT code, with no zero-point terms. A learned potential proposed the structures, r²SCAN+rVV10 converged them, and any other method is a single point on those. This sort of step missed our check against measurements. Against 4 measured apparent activation energies, of silanes with silica's OH and of water with Al–CH₃, with zero-point terms added, r²SCAN+rVV10 was off by 0.27 eV on average (31% of their mean size), and too low in 2. On the same structures the error was 0.26 eV (30%) in HSE06-D3(BJ), 0.28 eV (33%) in rev-vdW-DF2, 0.48 eV (56%) in RPBE. Of 5 differences over 0.3 eV between those cases, r²SCAN+rVV10 had the right sign in 3, and was off by 0.45 eV (55%) on average. One reference was measured in supercritical CO₂, and one is our slope through two measured rates. No barrier of a metal precursor, or on a nitride, was checked. As a rough test of energies, one molecule's ligand exchanges in r²SCAN+rVV10 released this share of a whole cycle's measured heat, which includes the film's condensation: 72% for Al₂O₃. RPBE has no dispersion term, so can put a state that dispersion binds, as it does a large adsorbed molecule, far too high. The methods' agreement is therefore also counted without it. A value “on a cluster” is a hybrid's on the slab, corrected to the named method on a cluster that is cut from it, and so isn't independent of that hybrid's."}, {"for": ["hydroxylated α-Al₂O₃(0001), with 15.3 bridging OH per nm²"], "about": "Plane-wave PAW DFT on slabs in the DFT code, with no zero-point terms. A learned potential proposed the structures, r²SCAN+rVV10 converged them, and any other method is a single point on those. This sort of step missed our check against measurements. Against 4 measured apparent activation energies, of silanes with silica's OH and of water with Al–CH₃, with zero-point terms added, r²SCAN+rVV10 was off by 0.27 eV on average (31% of their mean size), and too low in 2. On the same structures the error was 0.26 eV (30%) in HSE06-D3(BJ), 0.28 eV (33%) in rev-vdW-DF2, 0.48 eV (56%) in RPBE. Of 5 differences over 0.3 eV between those cases, r²SCAN+rVV10 had the right sign in 3, and was off by 0.45 eV (55%) on average. One reference was measured in supercritical CO₂, and one is our slope through two measured rates. No barrier of a metal precursor, or on a nitride, was checked. As a rough test of energies, one molecule's ligand exchanges in r²SCAN+rVV10 released this share of a whole cycle's measured heat, which includes the film's condensation: 72% for Al₂O₃. RPBE has no dispersion term, so can put a state that dispersion binds, as it does a large adsorbed molecule, far too high. The methods' agreement is therefore also counted without it."}], "members": [{"member": "Si(100)-(2×1), with one H on each dimer atom", "r²SCAN+rVV10": 1.55, "CCSD(T) on a cluster": 1.74, "HSE06-D3(BJ)": 1.45, "rev-vdW-DF2": 1.46, "RPBE": 2.24, "ωB97M-V": 1.69}, {"member": "amorphous SiO₂ with 4.1 OH per nm²", "note": "It lies at whichever site of one amorphous patch its own search chose, so a difference from another member can be that of their sites.", "r²SCAN+rVV10": 0.87, "CCSD(T) on a cluster": 1.05, "HSE06-D3(BJ)": 1.05, "rev-vdW-DF2": 0.93, "RPBE": 0.98, "ωB97M-V": 0.98}, {"member": "hydroxylated α-Al₂O₃(0001), with 15.3 bridging OH per nm²", "note": "Its own record lists a doubt. Its barrier is out of a deeper well, in which a bond has already changed.", "r²SCAN+rVV10": 0.76, "HSE06-D3(BJ)": 0.93, "rev-vdW-DF2": 0.66, "RPBE": 0.71, "ωB97M-V": 0.71}, {"member": "α-cristobalite SiO₂(101) with 4.9 single silanols per nm²", "r²SCAN+rVV10": 0.65, "CCSD(T) on a cluster": 0.81, "HSE06-D3(BJ)": 0.7, "rev-vdW-DF2": 0.67, "RPBE": 0.99, "ωB97M-V": 0.74}, {"member": "β-Si₃N₄(0001) with 6.0 NH₂ and 6.0 NH per nm²", "r²SCAN+rVV10": 0.86, "CCSD(T) on a cluster": 0.74, "HSE06-D3(BJ)": 1.01, "rev-vdW-DF2": 0.69, "RPBE": 0.59, "ωB97M-V": 0.84}], "agreement": {"margin": 0.03, "all methods but CCSD(T) on a cluster and RPBE": {"on_each_member's_sign": {"agree": 5, "disagree": 0}, "on_each_pair's_order": {"agree": 6, "disagree": 0, "too_close_to_tell": 4}}, "all methods": {"on_each_member's_sign": {"agree": 5, "disagree": 0}, "on_each_pair's_order": {"agree": 5, "disagree": 3, "too_close_to_tell": 2}}, "HSE06-D3(BJ) against r²SCAN+rVV10": {"on_each_member's_sign": {"agree": 5, "disagree": 0}, "on_each_pair's_order": {"agree": 9, "disagree": 0, "too_close_to_tell": 1}, "mean_difference": 0.09, "mean_absolute_difference_as_percent_of_the_mean_size": 13.9, "mean_absolute_difference_in_changes_between_members_as_percent_of_their_mean_size": 35.6}, "rev-vdW-DF2 against r²SCAN+rVV10": {"on_each_member's_sign": {"agree": 5, "disagree": 0}, "on_each_pair's_order": {"agree": 6, "disagree": 0, "too_close_to_tell": 4}, "mean_difference": -0.056, "mean_absolute_difference_as_percent_of_the_mean_size": 9.4, "mean_absolute_difference_in_changes_between_members_as_percent_of_their_mean_size": 30.4}, "ωB97M-V against r²SCAN+rVV10": {"on_each_member's_sign": {"agree": 5, "disagree": 0}, "on_each_pair's_order": {"agree": 8, "disagree": 0, "too_close_to_tell": 2}, "mean_difference": 0.054, "mean_absolute_difference_as_percent_of_the_mean_size": 8.7, "mean_absolute_difference_in_changes_between_members_as_percent_of_their_mean_size": 26.7}, "RPBE against r²SCAN+rVV10": {"on_each_member's_sign": {"agree": 5, "disagree": 0}, "on_each_pair's_order": {"agree": 5, "disagree": 3, "too_close_to_tell": 2}, "mean_difference": 0.164, "mean_absolute_difference_as_percent_of_the_mean_size": 31.1, "mean_absolute_difference_in_changes_between_members_as_percent_of_their_mean_size": 120.9}, "CCSD(T) on a cluster against r²SCAN+rVV10": {"on_each_member's_sign": {"agree": 4, "disagree": 0}, "on_each_pair's_order": {"agree": 4, "disagree": 1, "too_close_to_tell": 1}, "mean_difference": 0.103, "mean_absolute_difference_as_percent_of_the_mean_size": 16.5, "mean_absolute_difference_in_changes_between_members_as_percent_of_their_mean_size": 35.1}}}, {"quantity": "the saddle's energy from the gas, in eV", "methods_and_checks": [{"for": ["Si(100)-(2×1), with one H on each dimer atom"], "about": "Plane-wave PAW DFT on slabs in the DFT code, with no zero-point terms. A learned potential proposed the structures, r²SCAN+rVV10 converged them, and any other method is a single point on those. This sort of step hasn't been checked against measurements. Where 17 of our saddles' energies from the gas were set against experiments, mostly for small molecules on silicon and metals, r²SCAN+rVV10 was off by 0.38 eV on average (70% of their mean size), and too low in 16. On the same structures the error was 0.30 eV (55%) in rev-vdW-DF2, 0.28 eV (51%) in RPBE. RPBE has no dispersion term, so can put a state that dispersion binds, as it does a large adsorbed molecule, far too high. The methods' agreement is therefore also counted without it. A value “on a cluster” is a hybrid's on the slab, corrected to the named method on a cluster that is cut from it, and so isn't independent of that hybrid's."}, {"for": ["amorphous SiO₂ with 4.1 OH per nm²", "α-cristobalite SiO₂(101) with 4.9 single silanols per nm²", "β-Si₃N₄(0001) with 6.0 NH₂ and 6.0 NH per nm²"], "about": "Plane-wave PAW DFT on slabs in the DFT code, with no zero-point terms. A learned potential proposed the structures, r²SCAN+rVV10 converged them, and any other method is a single point on those. This sort of step missed our check against measurements. Against 4 measured apparent activation energies, of silanes with silica's OH and of water with Al–CH₃, with zero-point terms added, r²SCAN+rVV10 was off by 0.27 eV on average (31% of their mean size), and too low in 2. On the same structures the error was 0.26 eV (30%) in HSE06-D3(BJ), 0.28 eV (33%) in rev-vdW-DF2, 0.48 eV (56%) in RPBE. Of 5 differences over 0.3 eV between those cases, r²SCAN+rVV10 had the right sign in 3, and was off by 0.45 eV (55%) on average. One reference was measured in supercritical CO₂, and one is our slope through two measured rates. No barrier of a metal precursor, or on a nitride, was checked. As a rough test of energies, one molecule's ligand exchanges in r²SCAN+rVV10 released this share of a whole cycle's measured heat, which includes the film's condensation: 72% for Al₂O₃. RPBE has no dispersion term, so can put a state that dispersion binds, as it does a large adsorbed molecule, far too high. The methods' agreement is therefore also counted without it. A value “on a cluster” is a hybrid's on the slab, corrected to the named method on a cluster that is cut from it, and so isn't independent of that hybrid's."}, {"for": ["hydroxylated α-Al₂O₃(0001), with 15.3 bridging OH per nm²"], "about": "Plane-wave PAW DFT on slabs in the DFT code, with no zero-point terms. A learned potential proposed the structures, r²SCAN+rVV10 converged them, and any other method is a single point on those. This sort of step missed our check against measurements. Against 4 measured apparent activation energies, of silanes with silica's OH and of water with Al–CH₃, with zero-point terms added, r²SCAN+rVV10 was off by 0.27 eV on average (31% of their mean size), and too low in 2. On the same structures the error was 0.26 eV (30%) in HSE06-D3(BJ), 0.28 eV (33%) in rev-vdW-DF2, 0.48 eV (56%) in RPBE. Of 5 differences over 0.3 eV between those cases, r²SCAN+rVV10 had the right sign in 3, and was off by 0.45 eV (55%) on average. One reference was measured in supercritical CO₂, and one is our slope through two measured rates. No barrier of a metal precursor, or on a nitride, was checked. As a rough test of energies, one molecule's ligand exchanges in r²SCAN+rVV10 released this share of a whole cycle's measured heat, which includes the film's condensation: 72% for Al₂O₃. RPBE has no dispersion term, so can put a state that dispersion binds, as it does a large adsorbed molecule, far too high. The methods' agreement is therefore also counted without it."}], "members": [{"member": "Si(100)-(2×1), with one H on each dimer atom", "r²SCAN+rVV10": 1.18, "CCSD(T) on a cluster": 1.25, "HSE06-D3(BJ)": 0.83, "rev-vdW-DF2": 1.08, "RPBE": 2.24, "ωB97M-V": 1.19}, {"member": "amorphous SiO₂ with 4.1 OH per nm²", "note": "It lies at whichever site of one amorphous patch its own search chose, so a difference from another member can be that of their sites.", "r²SCAN+rVV10": 0.17, "CCSD(T) on a cluster": 0.32, "HSE06-D3(BJ)": 0.09, "rev-vdW-DF2": 0.25, "RPBE": 0.98, "ωB97M-V": 0.23}, {"member": "hydroxylated α-Al₂O₃(0001), with 15.3 bridging OH per nm²", "note": "Only a part of the step has a saddle."}, {"member": "α-cristobalite SiO₂(101) with 4.9 single silanols per nm²", "r²SCAN+rVV10": 0.16, "CCSD(T) on a cluster": 0.26, "HSE06-D3(BJ)": 0.03, "rev-vdW-DF2": 0.23, "RPBE": 0.99, "ωB97M-V": 0.19}, {"member": "β-Si₃N₄(0001) with 6.0 NH₂ and 6.0 NH per nm²", "r²SCAN+rVV10": -0.46, "CCSD(T) on a cluster": -0.42, "HSE06-D3(BJ)": -0.67, "rev-vdW-DF2": -0.36, "RPBE": 0.59, "ωB97M-V": -0.45}], "agreement": {"margin": 0.03, "all methods but CCSD(T) on a cluster and RPBE": {"on_each_member's_sign": {"agree": 3, "disagree": 0, "too_close_to_tell": 1}, "on_each_pair's_order": {"agree": 5, "disagree": 0, "too_close_to_tell": 1}}, "all methods": {"on_each_member's_sign": {"agree": 2, "disagree": 1, "too_close_to_tell": 1}, "on_each_pair's_order": {"agree": 5, "disagree": 0, "too_close_to_tell": 1}}, "HSE06-D3(BJ) against r²SCAN+rVV10": {"on_each_member's_sign": {"agree": 3, "disagree": 0, "too_close_to_tell": 1}, "on_each_pair's_order": {"agree": 5, "disagree": 0, "too_close_to_tell": 1}, "mean_difference": -0.193, "mean_absolute_difference_as_percent_of_the_mean_size": 39.1, "mean_absolute_difference_in_changes_between_members_as_percent_of_their_mean_size": 18.1}, "rev-vdW-DF2 against r²SCAN+rVV10": {"on_each_member's_sign": {"agree": 4, "disagree": 0}, "on_each_pair's_order": {"agree": 5, "disagree": 0, "too_close_to_tell": 1}, "mean_difference": 0.0375, "mean_absolute_difference_as_percent_of_the_mean_size": 17.8, "mean_absolute_difference_in_changes_between_members_as_percent_of_their_mean_size": 12.4}, "ωB97M-V against r²SCAN+rVV10": {"on_each_member's_sign": {"agree": 4, "disagree": 0}, "on_each_pair's_order": {"agree": 5, "disagree": 0, "too_close_to_tell": 1}, "mean_difference": 0.0275, "mean_absolute_difference_as_percent_of_the_mean_size": 5.6, "mean_absolute_difference_in_changes_between_members_as_percent_of_their_mean_size": 3.4}, "CCSD(T) on a cluster against r²SCAN+rVV10": {"on_each_member's_sign": {"agree": 4, "disagree": 0}, "on_each_pair's_order": {"agree": 5, "disagree": 0, "too_close_to_tell": 1}, "mean_difference": 0.09, "mean_absolute_difference_as_percent_of_the_mean_size": 18.3, "mean_absolute_difference_in_changes_between_members_as_percent_of_their_mean_size": 7.3}, "RPBE against r²SCAN+rVV10": {"on_each_member's_sign": {"agree": 3, "disagree": 1}, "on_each_pair's_order": {"agree": 5, "disagree": 0, "too_close_to_tell": 1}, "mean_difference": 0.938, "mean_absolute_difference_as_percent_of_the_mean_size": 190.4, "mean_absolute_difference_in_changes_between_members_as_percent_of_their_mean_size": 19.7}}}, {"quantity": "the adsorption energy, in eV", "methods_and_checks": [{"for": ["Si(100)-(2×1), with one H on each dimer atom"], "about": "Plane-wave PAW DFT on slabs in the DFT code, with no zero-point terms. A learned potential proposed the structures, r²SCAN+rVV10 converged them, and any other method is a single point on those. This sort of step hasn't been checked against measurements. Where 17 of our saddles' energies from the gas were set against experiments, mostly for small molecules on silicon and metals, r²SCAN+rVV10 was off by 0.38 eV on average (70% of their mean size), and too low in 16. On the same structures the error was 0.30 eV (55%) in rev-vdW-DF2, 0.28 eV (51%) in RPBE. RPBE has no dispersion term, so can put a state that dispersion binds, as it does a large adsorbed molecule, far too high. The methods' agreement is therefore also counted without it. A value “on a cluster” is a hybrid's on the slab, corrected to the named method on a cluster that is cut from it, and so isn't independent of that hybrid's."}, {"for": ["amorphous SiO₂ with 4.1 OH per nm²", "α-cristobalite SiO₂(101) with 4.9 single silanols per nm²", "β-Si₃N₄(0001) with 6.0 NH₂ and 6.0 NH per nm²"], "about": "Plane-wave PAW DFT on slabs in the DFT code, with no zero-point terms. A learned potential proposed the structures, r²SCAN+rVV10 converged them, and any other method is a single point on those. This sort of step missed our check against measurements. Against 4 measured apparent activation energies, of silanes with silica's OH and of water with Al–CH₃, with zero-point terms added, r²SCAN+rVV10 was off by 0.27 eV on average (31% of their mean size), and too low in 2. On the same structures the error was 0.26 eV (30%) in HSE06-D3(BJ), 0.28 eV (33%) in rev-vdW-DF2, 0.48 eV (56%) in RPBE. Of 5 differences over 0.3 eV between those cases, r²SCAN+rVV10 had the right sign in 3, and was off by 0.45 eV (55%) on average. One reference was measured in supercritical CO₂, and one is our slope through two measured rates. No barrier of a metal precursor, or on a nitride, was checked. As a rough test of energies, one molecule's ligand exchanges in r²SCAN+rVV10 released this share of a whole cycle's measured heat, which includes the film's condensation: 72% for Al₂O₃. RPBE has no dispersion term, so can put a state that dispersion binds, as it does a large adsorbed molecule, far too high. The methods' agreement is therefore also counted without it. A value “on a cluster” is a hybrid's on the slab, corrected to the named method on a cluster that is cut from it, and so isn't independent of that hybrid's."}, {"for": ["hydroxylated α-Al₂O₃(0001), with 15.3 bridging OH per nm²"], "about": "Plane-wave PAW DFT on slabs in the DFT code, with no zero-point terms. A learned potential proposed the structures, r²SCAN+rVV10 converged them, and any other method is a single point on those. This sort of step missed our check against measurements. Against 4 measured apparent activation energies, of silanes with silica's OH and of water with Al–CH₃, with zero-point terms added, r²SCAN+rVV10 was off by 0.27 eV on average (31% of their mean size), and too low in 2. On the same structures the error was 0.26 eV (30%) in HSE06-D3(BJ), 0.28 eV (33%) in rev-vdW-DF2, 0.48 eV (56%) in RPBE. Of 5 differences over 0.3 eV between those cases, r²SCAN+rVV10 had the right sign in 3, and was off by 0.45 eV (55%) on average. One reference was measured in supercritical CO₂, and one is our slope through two measured rates. No barrier of a metal precursor, or on a nitride, was checked. As a rough test of energies, one molecule's ligand exchanges in r²SCAN+rVV10 released this share of a whole cycle's measured heat, which includes the film's condensation: 72% for Al₂O₃. RPBE has no dispersion term, so can put a state that dispersion binds, as it does a large adsorbed molecule, far too high. The methods' agreement is therefore also counted without it."}], "members": [{"member": "Si(100)-(2×1), with one H on each dimer atom", "r²SCAN+rVV10": -0.37, "CCSD(T) on a cluster": -0.49, "HSE06-D3(BJ)": -0.62, "rev-vdW-DF2": -0.38, "RPBE": 0.32, "ωB97M-V": -0.5}, {"member": "amorphous SiO₂ with 4.1 OH per nm²", "note": "It lies at whichever site of one amorphous patch its own search chose, so a difference from another member can be that of their sites.", "r²SCAN+rVV10": -0.7, "CCSD(T) on a cluster": -0.73, "HSE06-D3(BJ)": -0.96, "rev-vdW-DF2": -0.68, "RPBE": 0.2, "ωB97M-V": -0.75}, {"member": "hydroxylated α-Al₂O₃(0001), with 15.3 bridging OH per nm²", "note": "Its own record lists a doubt. Its barrier is out of a deeper well, in which a bond has already changed.", "r²SCAN+rVV10": -0.75, "HSE06-D3(BJ)": -1.02, "rev-vdW-DF2": -0.64, "RPBE": 0.46, "ωB97M-V": -0.73}, {"member": "α-cristobalite SiO₂(101) with 4.9 single silanols per nm²", "r²SCAN+rVV10": -0.5, "CCSD(T) on a cluster": -0.54, "HSE06-D3(BJ)": -0.67, "rev-vdW-DF2": -0.44, "RPBE": 0.21, "ωB97M-V": -0.54}, {"member": "β-Si₃N₄(0001) with 6.0 NH₂ and 6.0 NH per nm²", "r²SCAN+rVV10": -0.64, "CCSD(T) on a cluster": -0.65, "HSE06-D3(BJ)": -0.9, "rev-vdW-DF2": -0.53, "RPBE": 0.53, "ωB97M-V": -0.69}], "agreement": {"margin": 0.03, "all methods but CCSD(T) on a cluster and RPBE": {"on_each_member's_sign": {"agree": 5, "disagree": 0}, "on_each_pair's_order": {"agree": 9, "disagree": 1}}, "all methods": {"on_each_member's_sign": {"agree": 0, "disagree": 5}, "on_each_pair's_order": {"agree": 4, "disagree": 5, "too_close_to_tell": 1}}, "HSE06-D3(BJ) against r²SCAN+rVV10": {"on_each_member's_sign": {"agree": 5, "disagree": 0}, "on_each_pair's_order": {"agree": 10, "disagree": 0}, "mean_difference": -0.242, "mean_absolute_difference_as_percent_of_the_mean_size": 40.9, "mean_absolute_difference_in_changes_between_members_as_percent_of_their_mean_size": 21.9}, "rev-vdW-DF2 against r²SCAN+rVV10": {"on_each_member's_sign": {"agree": 5, "disagree": 0}, "on_each_pair's_order": {"agree": 9, "disagree": 1}, "mean_difference": 0.058, "mean_absolute_difference_as_percent_of_the_mean_size": 10.5, "mean_absolute_difference_in_changes_between_members_as_percent_of_their_mean_size": 34.4}, "ωB97M-V against r²SCAN+rVV10": {"on_each_member's_sign": {"agree": 5, "disagree": 0}, "on_each_pair's_order": {"agree": 9, "disagree": 0, "too_close_to_tell": 1}, "mean_difference": -0.05, "mean_absolute_difference_as_percent_of_the_mean_size": 9.8, "mean_absolute_difference_in_changes_between_members_as_percent_of_their_mean_size": 32.3}, "RPBE against r²SCAN+rVV10": {"on_each_member's_sign": {"agree": 0, "disagree": 5}, "on_each_pair's_order": {"agree": 4, "disagree": 5, "too_close_to_tell": 1}, "mean_difference": 0.936, "mean_absolute_difference_as_percent_of_the_mean_size": 158.1, "mean_absolute_difference_in_changes_between_members_as_percent_of_their_mean_size": 156.2}, "CCSD(T) on a cluster against r²SCAN+rVV10": {"on_each_member's_sign": {"agree": 4, "disagree": 0}, "on_each_pair's_order": {"agree": 6, "disagree": 0}, "mean_difference": -0.05, "mean_absolute_difference_as_percent_of_the_mean_size": 9.0, "mean_absolute_difference_in_changes_between_members_as_percent_of_their_mean_size": 30.1}}}, {"quantity": "the reaction energy, in eV", "methods_and_checks": [{"for": ["Si(100)-(2×1), with one H on each dimer atom"], "about": "Plane-wave PAW DFT on slabs in the DFT code, with no zero-point terms. A learned potential proposed the structures, r²SCAN+rVV10 converged them, and any other method is a single point on those. This sort of step hasn't been checked against measurements. Where 17 of our saddles' energies from the gas were set against experiments, mostly for small molecules on silicon and metals, r²SCAN+rVV10 was off by 0.38 eV on average (70% of their mean size), and too low in 16. On the same structures the error was 0.30 eV (55%) in rev-vdW-DF2, 0.28 eV (51%) in RPBE. RPBE has no dispersion term, so can put a state that dispersion binds, as it does a large adsorbed molecule, far too high. The methods' agreement is therefore also counted without it. A value “on a cluster” is a hybrid's on the slab, corrected to the named method on a cluster that is cut from it, and so isn't independent of that hybrid's."}, {"for": ["amorphous SiO₂ with 4.1 OH per nm²", "α-cristobalite SiO₂(101) with 4.9 single silanols per nm²", "β-Si₃N₄(0001) with 6.0 NH₂ and 6.0 NH per nm²"], "about": "Plane-wave PAW DFT on slabs in the DFT code, with no zero-point terms. A learned potential proposed the structures, r²SCAN+rVV10 converged them, and any other method is a single point on those. This sort of step missed our check against measurements. Against 4 measured apparent activation energies, of silanes with silica's OH and of water with Al–CH₃, with zero-point terms added, r²SCAN+rVV10 was off by 0.27 eV on average (31% of their mean size), and too low in 2. On the same structures the error was 0.26 eV (30%) in HSE06-D3(BJ), 0.28 eV (33%) in rev-vdW-DF2, 0.48 eV (56%) in RPBE. Of 5 differences over 0.3 eV between those cases, r²SCAN+rVV10 had the right sign in 3, and was off by 0.45 eV (55%) on average. One reference was measured in supercritical CO₂, and one is our slope through two measured rates. No barrier of a metal precursor, or on a nitride, was checked. As a rough test of energies, one molecule's ligand exchanges in r²SCAN+rVV10 released this share of a whole cycle's measured heat, which includes the film's condensation: 72% for Al₂O₃. RPBE has no dispersion term, so can put a state that dispersion binds, as it does a large adsorbed molecule, far too high. The methods' agreement is therefore also counted without it. A value “on a cluster” is a hybrid's on the slab, corrected to the named method on a cluster that is cut from it, and so isn't independent of that hybrid's."}, {"for": ["hydroxylated α-Al₂O₃(0001), with 15.3 bridging OH per nm²"], "about": "Plane-wave PAW DFT on slabs in the DFT code, with no zero-point terms. A learned potential proposed the structures, r²SCAN+rVV10 converged them, and any other method is a single point on those. This sort of step missed our check against measurements. Against 4 measured apparent activation energies, of silanes with silica's OH and of water with Al–CH₃, with zero-point terms added, r²SCAN+rVV10 was off by 0.27 eV on average (31% of their mean size), and too low in 2. On the same structures the error was 0.26 eV (30%) in HSE06-D3(BJ), 0.28 eV (33%) in rev-vdW-DF2, 0.48 eV (56%) in RPBE. Of 5 differences over 0.3 eV between those cases, r²SCAN+rVV10 had the right sign in 3, and was off by 0.45 eV (55%) on average. One reference was measured in supercritical CO₂, and one is our slope through two measured rates. No barrier of a metal precursor, or on a nitride, was checked. As a rough test of energies, one molecule's ligand exchanges in r²SCAN+rVV10 released this share of a whole cycle's measured heat, which includes the film's condensation: 72% for Al₂O₃. RPBE has no dispersion term, so can put a state that dispersion binds, as it does a large adsorbed molecule, far too high. The methods' agreement is therefore also counted without it."}], "members": [{"member": "Si(100)-(2×1), with one H on each dimer atom", "r²SCAN+rVV10": 0.43, "CCSD(T) on a cluster": 0.32, "HSE06-D3(BJ)": 0.18, "rev-vdW-DF2": 0.35, "RPBE": 0.79, "ωB97M-V": 0.37}, {"member": "amorphous SiO₂ with 4.1 OH per nm²", "note": "It lies at whichever site of one amorphous patch its own search chose, so a difference from another member can be that of their sites.", "r²SCAN+rVV10": -0.6, "HSE06-D3(BJ)": -0.69, "rev-vdW-DF2": -0.58, "RPBE": -0.03, "ωB97M-V": -0.68}, {"member": "hydroxylated α-Al₂O₃(0001), with 15.3 bridging OH per nm²", "note": "Its own record lists a doubt. Its barrier is out of a deeper well, in which a bond has already changed.", "r²SCAN+rVV10": -0.55, "HSE06-D3(BJ)": -0.69, "rev-vdW-DF2": -0.5, "RPBE": 0.24, "ωB97M-V": -0.64}, {"member": "α-cristobalite SiO₂(101) with 4.9 single silanols per nm²", "r²SCAN+rVV10": -0.45, "HSE06-D3(BJ)": -0.48, "rev-vdW-DF2": -0.4, "RPBE": -0.03, "ωB97M-V": -0.52}, {"member": "β-Si₃N₄(0001) with 6.0 NH₂ and 6.0 NH per nm²", "r²SCAN+rVV10": -0.16, "CCSD(T) on a cluster": -0.26, "HSE06-D3(BJ)": -0.28, "rev-vdW-DF2": -0.15, "RPBE": 0.34, "ωB97M-V": -0.23}], "agreement": {"margin": 0.03, "all methods but CCSD(T) on a cluster and RPBE": {"on_each_member's_sign": {"agree": 5, "disagree": 0}, "on_each_pair's_order": {"agree": 9, "disagree": 0, "too_close_to_tell": 1}}, "all methods": {"on_each_member's_sign": {"agree": 1, "disagree": 2, "too_close_to_tell": 2}, "on_each_pair's_order": {"agree": 7, "disagree": 1, "too_close_to_tell": 2}}, "HSE06-D3(BJ) against r²SCAN+rVV10": {"on_each_member's_sign": {"agree": 5, "disagree": 0}, "on_each_pair's_order": {"agree": 9, "disagree": 0, "too_close_to_tell": 1}, "mean_difference": -0.126, "mean_absolute_difference_as_percent_of_the_mean_size": 28.8, "mean_absolute_difference_in_changes_between_members_as_percent_of_their_mean_size": 20.0}, "rev-vdW-DF2 against r²SCAN+rVV10": {"on_each_member's_sign": {"agree": 5, "disagree": 0}, "on_each_pair's_order": {"agree": 10, "disagree": 0}, "mean_difference": 0.01, "mean_absolute_difference_as_percent_of_the_mean_size": 9.6, "mean_absolute_difference_in_changes_between_members_as_percent_of_their_mean_size": 12.2}, "ωB97M-V against r²SCAN+rVV10": {"on_each_member's_sign": {"agree": 5, "disagree": 0}, "on_each_pair's_order": {"agree": 10, "disagree": 0}, "mean_difference": -0.074, "mean_absolute_difference_as_percent_of_the_mean_size": 16.9, "mean_absolute_difference_in_changes_between_members_as_percent_of_their_mean_size": 2.9}, "RPBE against r²SCAN+rVV10": {"on_each_member's_sign": {"agree": 1, "disagree": 2, "too_close_to_tell": 2}, "on_each_pair's_order": {"agree": 8, "disagree": 1, "too_close_to_tell": 1}, "mean_difference": 0.528, "mean_absolute_difference_as_percent_of_the_mean_size": 120.5, "mean_absolute_difference_in_changes_between_members_as_percent_of_their_mean_size": 41.2}, "CCSD(T) on a cluster against r²SCAN+rVV10": {"on_each_member's_sign": {"agree": 2, "disagree": 0}, "on_each_pair's_order": {"agree": 1, "disagree": 0}, "mean_difference": -0.105, "mean_absolute_difference_as_percent_of_the_mean_size": 35.6, "mean_absolute_difference_in_changes_between_members_as_percent_of_their_mean_size": 1.7}}}]}